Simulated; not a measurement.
{"fragment": "ring-C6", "formula": "C6", "abbreviations": {"ring-C6": "a ring of bare carbon atoms, C6"}, "face": "Ir(111)", "about": "Part of a survey of atoms and small clusters of C, B, Si and P, some with N or O, which a precursor or co-reactant might leave in the thermal atomic layer deposition of Ir on itself. The slab was cut from the crystal at rev-vdW-DF2's lattice (a = 3.859 Å), and is 11.1 Å thick, with its lowest 67% of atoms held. In rev-vdW-DF2's tests of this slab with Cl, CO and an adatom, a finer k-mesh than the energies' moved an energy of adsorption by up to 0.02 eV (1.0%), a wider cell (where the site was the same) by 0.05 eV (2.3%), and more held layers by 0.06 eV (2.9%), where the percentages are of those energies' mean size.", "method": "Plane-wave PAW DFT. rev-vdW-DF2 made the structures and vibrations, from starts that learned potentials proposed, and r²SCAN+rVV10, optB88-vdW and RPBE are single points on those structures. optB88-vdW is close kin to rev-vdW-DF2, so their agreement shows little, and RPBE has no dispersion, so it binds large fragments too weakly. A star marks what is adsorbed. Each fragment is alone in its cell on a clean face, where a film that grows is crowded and rough. Energies are electronic, with no zero-point energy unless they say so. The slab is Ir96, with its lowest 64 atoms held, in a cell of 1.03 nm² by 27.5 Å, with a dipole correction. Its k-mesh is 2×2 shifted for structures and 3×3 shifted for energies, which are extrapolated from a Gaussian smearing of 0.2 eV. Each energy had a search for lower electronic states. rev-vdW-DF2's also tested for a magnet, and the other methods have spin only where it found one. Free molecules and solids were relaxed in rev-vdW-DF2 too, in cells and meshes of their own, and each method has one cutoff for them and the slab. Atoms count as bonded within 1.22 times the sum of their covalent radii plus 0.1 Å, and hollows of different stacking aren't told apart. Wavenumbers are with the slab held still, so by the reduced mass the stretch of a bond to one of its atoms is too low, by up to about half where that atom is much the lighter.", "search": "The learned potential PET-MAD relaxed 112 starts, which were made by docking it at random sites. It then tried 96 changes to the lowest. Another learned potential relaxed 144 more starts. DFT relaxed 2 of the proposed structures.", "known_errors": ["Against 9 binding energies of H, O and small molecules on Ru, Rh and Ir, derived from measurements, the mean absolute error was 0.33 eV (29% of the mean size) in rev-vdW-DF2, 0.49 (43%) in r²SCAN+rVV10, 0.33 (29%) in optB88-vdW and 0.29 (25%) in RPBE. In rev-vdW-DF2, all of them were too strong. RPBE's error is mostly that of NH₃ and two alkanes, which it binds too weakly or not at all. In rev-vdW-DF2, 7 differences between them of over 0.2 eV (0.61 on average) were 25% off, and 100% had the right sign. So rev-vdW-DF2 missed our pass mark (0.2 eV and 25%, with differences under 50% off and 85% right in sign). Trends between faces are barely tested. No measured case had a halogen, a precursor or a large ligand, or was on Mo or a compound.", "No measured case had B, Si, P, a bare cluster or a C–C scission, and the error in an energy of formation grows with each atom.", "A random 75 early fragments were searched again, about three times as hard and from another seed. In rev-vdW-DF2 that found a state over 0.1 eV lower (3% of a mean formation energy) in 6 of them, by at most 0.8 eV. The larger ones among them had had about 50 to 65 starts on PET-MAD, where later ones have 112."], "first_starts_that_became_something_else_on_PET-MAD": {"chain-C6*": 2, "CC(C)CCC*": 2, "CCCCC* + C*": 1}, "formation_energy_eV": {"reaction": "6 CH4(g) → ring-C6* + 12 H2(g)", "rev-vdW-DF2": 10.1, "r²SCAN+rVV10": 10.93, "optB88-vdW": 10.43, "RPBE": 12.14, "range": "2.04 eV, 19% of their mean size (0.83 eV without RPBE)", "signs": "agree"}, "formation_energy_per_atom_eV": {"rev-vdW-DF2": 1.68, "r²SCAN+rVV10": 1.82, "optB88-vdW": 1.74, "RPBE": 2.02}, "in_rev-vdW-DF2": {"bonded": "C to 2 Ir (×6)", "bonds_to_the_slab_Å": {"C1–Ir(s)": [2.04, 2.22], "C2–Ir(s)": [2.04, 2.22], "C3–Ir(s)": [2.04, 2.23], "C4–Ir(s)": [2.05, 2.23], "C5–Ir(s)": [2.05, 2.23], "C6–Ir(s)": [2.04, 2.23]}, "own_bonds_Å": {"C1–C2": 1.46, "C2–C3": 1.47, "C3–C4": 1.46, "C4–C5": 1.47, "C1–C6": 1.47, "C5–C6": 1.46}, "bader_charge_e": -1.04, "bader_charges_e": {"C1": -0.17, "C2": -0.17, "C3": -0.17, "C4": -0.17, "C5": -0.17, "C6": -0.17}, "work_function_eV": {"clean": 5.75, "with_it": 5.45}, "d_band_centre_of_the_bonded_atoms_when_clean_eV": -2.13, "largest_move_of_a_slab_atom_Å": 0.16, "wavenumbers_cm-1": "310 311 364 485 503 505 523 524 603 688 690 857 889 953 956 1091 1093 1137", "structure_Å": "C1 0.00 0.00 1.64; C2 0.73 1.27 1.64; C3 0.00 2.54 1.64; C4 -1.47 2.54 1.64; C5 -2.20 1.27 1.64; C6 -1.47 0.00 1.64; Ir(s) 0.70 -1.17 0.12; Ir(s) -0.73 1.27 -0.04; Ir(s) 2.10 1.24 0.12; Ir(s) 0.66 3.73 0.12; Ir(s) -2.15 3.72 0.12; Ir(s) -3.57 1.26 0.11; Ir(s) -2.17 -1.17 0.12"}, "run_times": ["a search for a fragment's poses with the learned potential PET-MAD (102 atoms): 828 s on 16 vCPUs (Intel Xeon).", "relaxations with a learned potential, and not DFT (102 atoms): 15 s on one shared H100.", "rev-vdW-DF2 relaxation of a slab, 3 runs (96 to 102 atoms): 58 to 201 s each on 16 vCPUs (AMD EPYC).", "rev-vdW-DF2 single point on a slab, with a search for lower electronic states, 3 runs (96 to 102 atoms): 30 to 457 s each on 16 vCPUs (AMD EPYC).", "r²SCAN+rVV10 single point on a slab, with a search for lower electronic states, 2 runs (96 to 102 atoms): 206 to 350 s each on 16 vCPUs (AMD EPYC).", "optB88-vdW single point on a slab, with a search for lower electronic states, 2 runs (96 to 102 atoms): 52 to 178 s each on 16 vCPUs (AMD EPYC, Intel Xeon).", "RPBE single point on a slab, with a search for lower electronic states, 2 runs (96 to 102 atoms): 39 to 71 s each on 16 vCPUs (AMD EPYC).", "rev-vdW-DF2 force constants of an adsorbate by finite differences in the DFT code (102 atoms): 3,430 s on 16 vCPUs (Intel Xeon)."]}